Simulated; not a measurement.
{"formula": "VOF2", "space_group": "Cc", "property": "refractive index and optical absorption", "method": {"name": "r²SCAN+U by independent particles, moved to HSE06's gap, without excitons, local fields, phonons or spin–orbit coupling", "program": "dft", "known_error": "We have no test on magnets, and in our tests on 54 other crystals with direct gaps over 1.2 eV, it missed the refractive index measured below the gap by 3% on average."}, "notes": ["In a magnet one shift for all transitions is crude, and those within an ion's own shell, which colour many such crystals, are missing.", "The onsets share the error of HSE06's gap. In our tests on seven magnetic oxides of Ti or V, HSE06's gap was 0.9 to 2.2 eV wider than the measured one.", "The remaining notes are on the crystal's structure and ground state.", "In our tests on five chlorides and bromides, the gap in r²SCAN with a U was up to 1.5 eV too narrow. We have tested no fluoride, whose gap may be several eV too narrow.", "r²SCAN+U can choose the wrong magnetic order, or give one to a crystal that really has none.", "A U can give moments to a compound with one d electron that really has none, as it does the metal SrVO₃, and VO₂, whose ions really pair."], "caution": "Some of these results are doubtful; see the notes after them.", "structure": {"cell": {"a": 8.864, "b": 5.154, "c": 5.286, "beta": 123.59}, "sites": [["V", "4a", 0, 0.2402, 0], ["O", "4a", 0.2131, 0.1778, 0.2161], ["F", "4a", 0.0024, 0.4365, 0.6895], ["F", "4a", 0.4233, 0.4419, 0.732]], "relaxed_in": "r²SCAN+U (U = 1 eV on V)", "starting_structure": "a calculated one from the Materials Project"}, "values": {"refractive_index_at_long_wavelengths": 1.78, "electronic_permittivity": 3.17, "refractive_index_at_589_nm": 1.81, "refractive_index_at_589_nm_by_polarisation": {"at 4° from c": 1.63, "along b": 1.64, "nearly perpendicular to the bc plane": 2.13}, "birefringence_at_long_wavelengths": 0.464, "birefringence_at_589_nm": 0.501, "abbe_number": 31, "onset_of_direct_absorption_at_1_per_μm_eV": 4.55, "onset_above_band_gap_eV": 0.88, "onset_of_direct_absorption_at_10_per_μm_eV": 5.7, "direct_absorption_at_589_nm_per_μm": 0, "efficiency_of_an_ideal_solar_cell_0.5_μm_thick_by_direct_absorption_percent": 0.2}, "ground_state": {"method": "r²SCAN+U", "program": "dft", "energy_above_hull_meV_per_atom": 30, "magnetic_order": "antiferromagnetic"}, "notes_on_the_results": {"notes": ["Every transition is moved up by 1.75 eV, which makes the least direct gap 3.73 eV, as in HSE06. The band gap in HSE06 is 3.67 eV, and without phonons nothing is absorbed between the two.", "The transition across r²SCAN+U's least direct gap is forbidden or nearly so: its Kane energy 2|p|²/m is under 0.01 eV. The first transition at that point whose mean Kane energy is 1 eV or more lies 2.27 eV higher.", "Direct absorption that is under 1 per μm, but can still matter in a thick piece, begins at the least direct gap of 3.73 eV.", "Some polarisation reaches 1 per μm at 3.81 eV, but from 3.94 to 4.42 eV none does, and only at 5.37 eV do they all. The first polarisation lies at 8° from c and the last nearly perpendicular to the bc plane, 88° apart. In between, the strongest absorption falls back to 0.47 per μm, at 4.28 eV.", "Up to 11 eV, the mean ε₂, smoothed by 0.1 eV, has peaks of 4.4 at 6.3 eV, 4.4 at 7.4 eV, 3.4 at 8.1 eV and 3.6 at 9.3 eV.", "A weaker band lies below the main absorption, and the onset at 1 per μm may be either's.", "The remaining notes are on the crystal's structure and ground state.", "The crystal lies 30 meV per atom above another structure of this formula, one from our own calculations in space group Cc too but with its atoms arranged differently."]}, "run_times": {"this_property": ["HSE06 single point with band energies (16 atoms, 32 k-points, bands at 3 k-points, spin-polarised): 52 s on 16 vCPUs (AMD EPYC).", "r²SCAN+U single point with independent-particle optics (16 atoms, 192 k-points, 132 bands, k·p interpolation between the k-points, spin-polarised): 76 s on 16 vCPUs (Intel Xeon).", "r²SCAN+U single point with independent-particle optics (16 atoms, 192 k-points, 1 k-point for the optics, 43 empty bands, spin-polarised): 38 s on 16 vCPUs (AMD EPYC).", "Together these used 44 vCPU-minutes."]}}